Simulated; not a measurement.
{"defect": "a vacancy of O", "passivant": "Cl", "place": "1.3 Å into the amorphous InGaZnO₄ from interface 1, amorphous InGaZnO₄ under amorphous SiO₂", "stack": "amorphous SiO₂ on amorphous InGaZnO₄", "series": ["the passivants of one O vacancy (at O123, a vacancy of O) in a stack of amorphous SiO₂ on amorphous InGaZnO₄, by the passivant", "Cl at the O vacancy of amorphous InGaZnO₄ in a stack of amorphous SiO₂ on amorphous InGaZnO₄, by its depth at interface 1, amorphous InGaZnO₄ under amorphous SiO₂"], "model": "The clean cell has 245 atoms and is 11.0 × 11.0 Å in the plane. It repeats 14 Å of amorphous InGaZnO₄ and 12 Å of amorphous SiO₂, with no vacuum. The periodic stack has 14 Å of amorphous InGaZnO₄ and 12 Å of amorphous SiO₂, with two abrupt interfaces and no hydrogen. Both glasses were melted and quenched together, with walls to keep their cations from mixing, on the learned potential NEP89, and then annealed on the learned potential PET-MAD, while a restraint kept the layers from polarising along the normal. This one was chosen from 8 that r²SCAN relaxed, by their energies, gaps, built-in fields and odd coordinations. r²SCAN aged it by keeping whichever of 644 local disturbances lowered it, and relaxed its atoms and its period at a fixed area. The disorder of so small a cell leaves a built-in field of about 0.6 V/nm in the amorphous SiO₂, in r²SCAN. It is one model of many possible local structures.", "method": "Plane-wave PAW DFT in our DFT code, with waves that fade out about a cutoff of 510 eV and end at 561, the one k-point (¼, ¼, ¼) and 0.01 eV of Gaussian smearing. The meta-GGA r²SCAN and the screened hybrid HSE06 each relaxed all the atoms, at a fixed lattice. The learned potential PET-MAD, which knows no charge, relaxed 48 starts of the bare defect and 48 with the passivant, and proposed their forms. Rough neutral single points, and then the relaxed states' orbitals, suggested which charges could be stable with the Fermi level between about -0.4 and 4.2 eV on HSE06's scale below. No charge past ±4 was tried, nor past ±2 in a cell that differs from the clean one only by an O atom or an added H. r²SCAN relaxed the likeliest forms, and any that were built by rule, with the charge +2, +1 or 0 when bare and +1 or 0 with the passivant. In each charge that the bare defect or the passivated one held, it also relaxed any new form among the lowest two that another learned potential found from those forms and 32 or more distortions. For the bare and the passivated defect that search had two rounds, whose starts and forms are counted together, repeats included. The second had more and other distortions, and handed up to twice as many forms to r²SCAN. In the end, in the model of the images, one Gaussian and its dipole were replaced, unless that gave a lower energy, by three Gaussian charges of either sign, at the defect's centre and 4 Å above and below it, which add up to its own and are fitted to the far atoms' potential. The forms were then ranked again. HSE06 relaxed the lowest of them, and further starts. Each charge's lowest state was then solved again with a free spin and a search for lower electronic states. A charge counts only if it stays at the defect, and its periodic images are removed by this study's own solution of Komsa and Pasquarello's model for layered dielectrics. The single points are only of the charges that HSE06 holds. So small a cell can't show a shallow level. A layer's band edges are calculated apart, in the same functional on a k-mesh, and lined up by the potential at its inner atoms. They are the bulk material's, and lack a thin layer's confinement, though a monolayer's are those of the lone sheet. A crystal's have r²SCAN's shift from spin–orbit coupling, which nothing else has, and a glass's lie in the tails of its bands. No energy has vibrations or temperature.", "known_errors": "Against 10 measured activation energies of H₂'s reaction with dangling bonds and of the H's loss, with zero-point terms, HSE06 was 0.35 eV off on average (16% of their size). That missed our marks, but beat predicting no change between like cases. The others' mean misses were: HISS 0.36 eV (17%), r²SCAN 0.39 eV (18%). At the Si and Ge of a channel, its barriers counted from H₂ in the gas were on average 0.33 eV too low (21%), and its energies to free an H atom 0.48 eV too high (18%). Some of the measured barriers count from H₂ dissolved in the oxide, which could move that first error by 0.1 eV (6%) either way. Those are all in Si, SiGe, SiC or SiO₂, and no other material's, passivant's or step's energy was checked. r²SCAN's anharmonic X–H stretches were on average 2.6% from 12 measured ones, some of them on free surfaces. That failed our check, as it did no better between like cases than predicting no change. Against 10 measured levels of dangling bonds at Si and SiC under SiO₂, HSE06 was 0.58 eV off on average (28% of the gap). That failed our check, as it did no better between like cases than predicting no change. On Si its +1/0 levels were on average 0.31 eV too low (28%), and its 0/−1 levels 0.13 eV too high (12%). On SiC those of a C adatom over a second-layer C, which may not be the measured centre, were 2.01 eV too high (62%). Against 46 measured levels of main-group defects in bulk crystals, placed in the middle of such stacks' channels, HSE06 gave a value for 43, and was 0.13 eV off on average (7% of the gap). That missed our marks, but beat predicting no change between like cases. Against 24 measured levels of transition metals placed likewise, HSE06 was 0.18 eV off on average (13% of the gap). That passed our check. Against 9 measured levels in insulators, which are less surely assigned, HSE06 gave a value for 7, and was 0.54 eV off on average (8% of the insulator's calculated gap), mostly too low. That missed our marks, but beat predicting no change between like cases. Against 36 measured valence offsets at insulators, HSE06 was 0.73 eV off on average (36% of their size), mostly too low. That missed our marks, but beat predicting no change between like cases. HSE06's isotropic hyperfine couplings were a median of 22% from 9 measured ones. That missed our marks, but beat predicting no change between like cases. This stack's HSE06 barrier for holes from amorphous InGaZnO₄ into amorphous SiO₂, as a mean over its interfaces, is 0.81 eV (51%) under one laboratory's measurement. A 4×4 k-mesh moved r²SCAN's formation energies of seven defects by up to 0.03 eV (about 1%) in a stack on Si that is 12 Å wide, and a Si vacancy's by 0.18 eV (about 5%) in one of 11 Å. The search for forms had one round unless the method says two, and it can miss a lower one, above all in a glass. After one round, a harder search put some charge over 0.1 eV lower in r²SCAN in 18 of 70 random defects, by 0.55 eV on average (19% of those formation energies) and up to 1.3. After two, a third round did so in 8 of 50 others, by 0.47 eV on average (23% of those formation energies) and up to 1.0. A state with fewer than two unpaired electrons had our DFT code's light search for lower electronic states, and its standard one lowered none of 180 such states. In 139 defects, VASP's r²SCAN levels on the same structures differed by 0.02 eV on average (0.8% of the first layer's HSE06 gap). In 73 cases drawn at random, a wider search from another seed found a passivated form over 0.1 eV lower in r²SCAN for 21, by up to 3.44 eV (74% of its binding energy). In 69 cases, VASP's r²SCAN binding energy on the same structures differed by 0.03 eV on average (0.5%).", "notes": ["Bare: In charge +1 the atoms ended in different forms in HSE06 and r²SCAN, so part of their difference is one of structure.", "Bare: No vacancy was annealed. An ionic glass can close up around an ionised one, so charge +2 may reach lower forms, which would raise its levels. In two bulk cells of amorphous IGZO, anneals gained 0.5 to 0.9 eV, though much of that may have been the glass's own ageing.", "Bare: A level within about 1 eV of an edge of amorphous InGaZnO₄ may be that of a carrier which the glass traps by itself, beside the defect.", "Bare: At a level outside the gap of amorphous InGaZnO₄, one of the two charges would in time give its carrier to those bands. It stays at the defect here, since this thin cell's gap is wider or its own atoms hold it.", "With the passivant: Other charges were tried only in r²SCAN, which gave none that HSE06 took up. This cell can't show a shallow level.", "Bare: In HSE06's charge 0 the atoms that have moved or rebonded reach nearly or right across the cell, so that form may need its own periodic images. "], "conventions": "Edges, levels and orbitals count from each functional's own valence edge of amorphous InGaZnO₄, where that layer comes nearest to the bare defect. A built-in field makes that edge vary with depth, which moves any energy that changes the charge. A binding energy is what it takes to remove the passivant, and a reaction energy is negative where passivation gives energy off. An energy at an edge or at mid-gap has the Fermi level there in amorphous InGaZnO₄, and each defect in its lowest held charge. Atoms keep their numbers in the clean stack, added ones follow those, and z runs across the layers. Each near atom is at its periodic image nearest the defect, so a bond may cross the cell's edge. An IAO charge is an atom's charge in our DFT code's intrinsic atomic orbitals.", "band_edges_eV": {"HSE06": {"amorphous InGaZnO₄": {"valence": 0.0, "conduction": 2.62}, "amorphous SiO₂": {"valence": -0.38, "conduction": 7.1}}, "HISS": {"amorphous InGaZnO₄": {"valence": 0.0, "conduction": 3.55}, "amorphous SiO₂": {"valence": -0.5, "conduction": 8.04}}, "TASK": {"amorphous InGaZnO₄": {"valence": 0.0, "conduction": 2.47}, "amorphous SiO₂": {"valence": -0.57, "conduction": 7.93}}, "r²SCAN": {"amorphous InGaZnO₄": {"valence": 0.0, "conduction": 1.51}, "amorphous SiO₂": {"valence": -0.39, "conduction": 5.98}}}, "binding_energy_eV": {"against a free Cl atom": {"with both in charge +1": {"HSE06": 3.88, "HISS": 4.09, "r²SCAN": 4.12}, "at the valence edge": {"HSE06": 0.66, "HISS": 0.26, "r²SCAN": 1.82}, "at mid-gap": {"HSE06": 1.97, "HISS": 2.03, "r²SCAN": 2.57}, "at the conduction edge": {"HSE06": 3.28, "HISS": 3.19, "r²SCAN": 3.33}}}, "reaction_energy_at_mid-gap_eV": {"exchanging atoms with Cl₂ molecules": {"HSE06": -0.66, "HISS": -0.83, "r²SCAN": -1.28}, "from HCl, giving off 1/2 H₂": {"HSE06": 0.32, "HISS": 0.19, "r²SCAN": -0.31}}, "effect on the gap of amorphous InGaZnO₄": {"bare, it has the charge +2 across the gap, as a fixed charge or an ionised donor; with the passivant, it has the charge +1 across the gap, as a fixed charge or an ionised donor": ["HSE06", "r²SCAN"], "bare, it has a deep level in the gap; with the passivant, it has the charge +1 across the gap, as a fixed charge or an ionised donor": ["HISS"]}, "lowest_held_charges_as_the_Fermi_level_rises_through_that_gap": {"bare": {"HSE06": ["+2"], "HISS": ["+2", "0"], "TASK": ["+2", "0"], "r²SCAN": ["+2"]}, "passivated": {"HSE06": ["+1"], "HISS": ["+1"], "r²SCAN": ["+1"]}}, "charge_transition_levels_eV": {"bare": {"+2/+1, which are never the lowest together in HSE06": {"HSE06": 3.22, "HISS": 3.83, "TASK": 2.33, "r²SCAN": 2.3}, "+2/0": {"HSE06": 2.67, "HISS": 3.25, "TASK": 1.9, "r²SCAN": 1.72}, "+1/0, which are never the lowest together in HSE06": {"HSE06": 2.12, "HISS": 2.66, "TASK": 1.46, "r²SCAN": 1.15}}, "passivated": "No deep level was found."}, "agreement_of_the_functionals": {"spread_of_the_binding_energy_at_mid-gap": "0.60 eV, or 30% of HSE06's binding energy", "all_give_the_reaction_with_the_elements_one_sign": true, "all_give_one_effect_on_the_gap": false}, "bare_at_mid-gap_in_HSE06": [{"charge": "+2", "net_spin_moment_mu_B": 0, "atoms": [{"atom": "Ga14", "bonds_angstrom": {"O130": 1.814, "O61": 1.825, "O72": 1.887, "O214": 1.928}, "bond_angles_degrees": [99.4, 104.4, 106.2, 112.1, 113.0, 119.9], "iao_charge": 1.09, "iao_charge_in_the_clean_stack": 1.07}, {"atom": "In25", "bonds_angstrom": {"O188": 2.087, "O83": 2.094, "O202": 2.127, "O184": 2.179, "O203": 2.228}, "iao_charge": 1.28, "iao_charge_in_the_clean_stack": 1.19}, {"atom": "In30", "bonds_angstrom": {"O107": 1.996, "O127": 2.122, "O202": 2.192, "O223": 2.23, "O190": 2.344}, "iao_charge": 1.35, "iao_charge_in_the_clean_stack": 1.3}, {"atom": "In28", "bonds_angstrom": {"O131": 1.998, "O196": 2.129, "O207": 2.219, "O127": 2.23, "O212": 2.263}, "iao_charge": 1.3, "iao_charge_in_the_clean_stack": 1.3}, {"atom": "O136", "bonds_angstrom": {"Si157": 1.603, "In26": 2.083}, "bond_angles_degrees": [128.5], "iao_charge": -0.89, "iao_charge_in_the_clean_stack": -0.87}, {"atom": "O223", "bonds_angstrom": {"Si147": 1.668, "Zn41": 1.944, "In30": 2.23}, "bond_angles_degrees": [90.1, 106.7, 124.7], "iao_charge": -1.01, "iao_charge_in_the_clean_stack": -1.01}, {"atom": "O176", "bonds_angstrom": {"Si147": 1.61, "Ga11": 1.893}, "bond_angles_degrees": [131.6], "iao_charge": -0.88, "iao_charge_in_the_clean_stack": -0.86}, {"atom": "Zn48", "bonds_angstrom": {"O78": 1.862, "O231": 1.872, "O125": 1.874}, "bond_angles_degrees": [106.1, 117.1, 129.0], "iao_charge": 1.49, "iao_charge_in_the_clean_stack": 1.51}], "distances_across_the_defect_angstrom": {"In25–In30": 3.9, "Ga14–In25": 4.5, "Ga14–In30": 6.1}, "new_bonds_angstrom": {"Ga14–O214": 1.93, "In26–O234": 2.45, "In28–O127": 2.23, "In28–O212": 2.26, "In30–O190": 2.34, "In30–O223": 2.23}, "broken_bonds_angstrom": {"In28–O136": 2.77, "In28–O223": 3.27, "In30–O176": 2.85, "Zn48–O214": 3.19}, "largest_move_of_a_host_atom_angstrom": {"within 5 Å": 1.35, "beyond": 0.87}, "included_correction_for_periodic_images_eV": 0.39}], "passivated_in_HSE06": [{"charge": "+1", "net_spin_moment_mu_B": 0, "atoms": [{"atom": "Cl246", "bonds_angstrom": {"In25": 2.521, "In30": 2.581}, "bond_angles_degrees": [84.4], "iao_charge": -0.28}, {"atom": "Zn48", "bonds_angstrom": {"O78": 1.864, "O231": 1.872, "O125": 1.887}, "bond_angles_degrees": [104.5, 114.5, 130.3], "iao_charge": 1.49, "iao_charge_in_the_clean_stack": 1.51}, {"atom": "O214", "bonds_angstrom": {"Ga16": 1.894, "Ga7": 1.904, "Ga14": 1.944}, "bond_angles_degrees": [112.1, 115.0, 125.7], "iao_charge": -0.78, "iao_charge_in_the_clean_stack": -0.91}], "new_bonds_angstrom": {"Ga14–O214": 1.94, "In25–Cl246": 2.52, "In30–Cl246": 2.58}, "broken_bonds_angstrom": {"Zn48–O214": 3.13}, "largest_move_of_a_host_atom_angstrom": {"within 5 Å": 1.29, "beyond": 0.31}, "included_correction_for_periodic_images_eV": 0.07, "near_atoms_angstrom": {"Cl246": [0.0, 0.0, 0.0], "In25": [0.12, -2.39, -0.8], "In30": [-1.94, -0.85, 1.47], "O243": [2.71, 0.51, 0.98], "Ga14": [0.61, 1.54, -2.47], "Zn56": [0.87, 2.78, 0.79], "O61": [-1.21, 1.26, -2.49], "O202": [-1.86, -2.43, -0.15], "O130": [1.47, 2.52, -1.2], "O72": [1.38, -0.13, -2.84], "O176": [-3.06, 0.68, 0.41], "O107": [-1.22, 0.24, 2.96], "Zn53": [3.03, -1.16, -0.05], "O184": [0.63, -2.93, 1.36], "O194": [-0.97, 2.65, 1.7], "O105": [1.06, 1.6, 2.73], "O203": [-0.98, -1.75, -2.71], "O214": [1.17, 2.43, -4.11], "Ga7": [2.36, 1.42, -5.21], "Ga16": [-0.12, 3.67, -4.73], "O231": [0.63, 5.21, -5.36], "O78": [3.75, -5.07, -4.24], "Zn48": [2.49, 5.02, -5.28], "O125": [3.02, 4.72, -7.06]}}], "higher_forms_with_the_passivant": {"charge +1": {"HSE06": [{"eV_higher": 0.05, "net_spin_moment_mu_B": 0, "new_bonds_angstrom": {"Ga14–Cl246": 2.3, "In25–Cl246": 2.56, "In28–O212": 2.32, "In30–Cl246": 2.81}, "broken_bonds_angstrom": {"In28–O223": 2.88}}], "r²SCAN": [{"eV_higher": 0.06, "net_spin_moment_mu_B": 0, "new_bonds_angstrom": {"Ga14–Cl246": 2.32, "In25–Cl246": 2.56, "In28–O212": 2.36, "In30–Cl246": 2.81}, "broken_bonds_angstrom": {"In28–O223": 2.79}}, {"eV_higher": 0.28, "net_spin_moment_mu_B": 0, "new_bonds_angstrom": {"Ga14–O214": 1.95, "In25–Cl246": 2.5, "In30–O184": 2.24, "In30–Cl246": 2.68}, "broken_bonds_angstrom": {"In25–O184": 2.72, "In30–O176": 3.53, "Zn48–O214": 3.08}}]}}, "charges_tried_and_not_held_with_the_passivant": {"r²SCAN": {"0": "an electron lay in the stack's own empty states, wholly or in part"}}, "run_times": ["r²SCAN relaxation in our DFT code, 30 runs (244 to 245 atoms): 77 to 567 s each on 16 vCPUs (AMD EPYC, Intel Xeon).", "search of the defect's forms with the learned potential PET-MAD, 4 runs (244 to 245 atoms): 168 to 684 s each on 16 vCPUs (AMD EPYC, Intel Xeon).", "r²SCAN single point with a search for lower states in our DFT code, 5 runs (244 to 245 atoms): 110 to 478 s each on 16 vCPUs (AMD EPYC, Intel Xeon).", "r²SCAN rough single points on the proposed forms in our DFT code, 10 runs (244 to 245 atoms): 21 to 151 s each on 16 vCPUs (AMD EPYC).", "relaxations with a learned potential, and not DFT, 8 runs (244 to 245 atoms): 7 to 27 s each on one shared H100.", "HSE06 relaxation in our DFT code, 3 runs (244 to 245 atoms): 19 to 32 s each on one H200.", "HSE06 single point with a search for lower states in our DFT code, 5 runs (244 to 245 atoms): 32 to 55 s each on one H200.", "HSE06 relaxation in our DFT code, 4 runs (244 atoms): 20 to 35 s each on one H100.", "HSE06 relaxation in our DFT code (245 atoms): 535 s on 16 vCPUs (AMD EPYC).", "HISS single point with a search for lower states in our DFT code, 4 runs (244 to 245 atoms): 58 to 81 s each on one H200.", "TASK single point with a search for lower states in our DFT code, 4 runs (244 to 245 atoms): 119 to 366 s each on 16 vCPUs (AMD EPYC).", "HISS single point with a search for lower states in our DFT code (245 atoms): 56 s on one H100."]}